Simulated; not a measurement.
{"series": "on several surfaces: first TaCl₅ binds at X–H and loses Cl as HCl; and in this step N₂H₄ replaces the grafted group's Cl with NHNH₂, releasing HCl", "what_changes": "the surface", "about": "These values are gathered from the members' own records, and the series may have further members that aren't given here. A pair of members is compared in the methods that have both. The methods disagree on it if two put it in opposite orders, each by more than any stated margin, and it's otherwise too close to tell if one is within that margin. Signs are counted likewise. A percentage is null where the mean size is within the margin. Agreement between methods doesn't show that they're right.", "quantities": [{"quantity": "the barrier from the lowest earlier minimum on the surface to the saddle, in eV", "methods_and_checks": [{"for": ["α-cristobalite SiO₂(101) with 4.9 single silanols per nm²"], "about": "Plane-wave PAW DFT on slabs in VASP 6.6.1, with no zero-point terms. A learned potential proposed the structures, r²SCAN+rVV10 converged them, and any other method is a single point on those. This sort of step missed our check against measurements. Against 4 measured apparent activation energies, of silanes with silica's OH and of water with Al–CH₃, with zero-point terms added, r²SCAN+rVV10 was off by 0.27 eV on average (31% of their mean size), and too low in 2. On the same structures the error was 0.26 eV (30%) in HSE06-D3(BJ), 0.28 eV (33%) in rev-vdW-DF2, 0.48 eV (56%) in RPBE. Of 5 differences over 0.3 eV between those cases, r²SCAN+rVV10 had the right sign in 3, and was off by 0.45 eV (55%) on average. One reference was measured in supercritical CO₂, and one is our slope through two measured rates. No barrier of a metal precursor, or on a nitride, was checked. As a rough test of energies, one molecule's ligand exchanges in r²SCAN+rVV10 released this share of a whole cycle's measured heat, which includes the film's condensation: 72% for Al₂O₃. These checks, and any counts of repeated searches, are from calculations in our DFT code, another code. On our DFT code's structures for 81 cases, VASP's barriers and energies differed from that code's by a mean 0.016 eV in r²SCAN+rVV10 (1.4% of their mean size), by 0.009 eV or less in HSE06-D3(BJ) and RPBE (under 1%), and by 0.031 eV in rev-vdW-DF2 (3%). In the 38 quickest of 64 cases that were repeated whole, r²SCAN+rVV10's values differed by a median 0.013 eV (1%). But three of those searches ended with another path or site, and had values up to fourfold, or 1.5 eV, apart. RPBE has no dispersion term, so can put a state that dispersion binds, as it does a large adsorbed molecule, far too high. The methods' agreement is therefore also counted without it."}, {"for": ["β-Si₃N₄(0001) with 6.0 NH₂ and 6.0 NH per nm²"], "about": "Plane-wave PAW DFT on slabs in VASP 6.6.1, with no zero-point terms. A learned potential proposed the structures, r²SCAN+rVV10 converged them, and any other method is a single point on those. This sort of step missed our check against measurements. Against 4 measured apparent activation energies, of silanes with silica's OH and of water with Al–CH₃, with zero-point terms added, r²SCAN+rVV10 was off by 0.27 eV on average (31% of their mean size), and too low in 2. On the same structures the error was 0.26 eV (30%) in HSE06-D3(BJ), 0.28 eV (33%) in rev-vdW-DF2, 0.48 eV (56%) in RPBE. Of 5 differences over 0.3 eV between those cases, r²SCAN+rVV10 had the right sign in 3, and was off by 0.45 eV (55%) on average. One reference was measured in supercritical CO₂, and one is our slope through two measured rates. No barrier of a metal precursor, or on a nitride, was checked. As a rough test of energies, one molecule's ligand exchanges in r²SCAN+rVV10 released this share of a whole cycle's measured heat, which includes the film's condensation: 72% for Al₂O₃. These checks, and any counts of repeated searches, are from calculations in our DFT code, another code. On our DFT code's structures for 81 cases, VASP's barriers and energies differed from that code's by a mean 0.016 eV in r²SCAN+rVV10 (1.4% of their mean size), by 0.009 eV or less in HSE06-D3(BJ) and RPBE (under 1%), and by 0.031 eV in rev-vdW-DF2 (3%). In the 38 quickest of 64 cases that were repeated whole, r²SCAN+rVV10's values differed by a median 0.013 eV (1%). But three of those searches ended with another path or site, and had values up to fourfold, or 1.5 eV, apart. RPBE has no dispersion term, so can put a state that dispersion binds, as it does a large adsorbed molecule, far too high. The methods' agreement is therefore also counted without it. A value “on a cluster” is a hybrid's on the slab, corrected to the named method on a cluster that is cut from it, and so isn't independent of that hybrid's."}], "members": [{"member": "α-cristobalite SiO₂(101) with 4.9 single silanols per nm²", "note": "Its own record lists a doubt. Its saddle is very loose, or another motion's.", "r²SCAN+rVV10": 1.45, "HSE06-D3(BJ)": 1.44, "rev-vdW-DF2": 1.4, "RPBE": 1.27}, {"member": "β-Si₃N₄(0001) with 6.0 NH₂ and 6.0 NH per nm²", "note": "Its own record lists a doubt. Its largest rise ends at a product far above its lowest.", "r²SCAN+rVV10": 1.21, "HSE06-D3(BJ)": 1.27, "rev-vdW-DF2": 1.15, "RPBE": 1.37, "ωB97M-V on a cluster": 1.42}], "agreement": {"margin": 0.03, "all methods but RPBE and ωB97M-V on a cluster": {"on_each_member's_sign": {"agree": 2, "disagree": 0}, "on_each_pair's_order": {"agree": 1, "disagree": 0}}, "all methods": {"on_each_member's_sign": {"agree": 2, "disagree": 0}, "on_each_pair's_order": {"agree": 0, "disagree": 1}}, "HSE06-D3(BJ) against r²SCAN+rVV10": {"on_each_member's_sign": {"agree": 2, "disagree": 0}, "on_each_pair's_order": {"agree": 1, "disagree": 0}, "mean_difference": 0.025, "mean_absolute_difference_as_percent_of_the_mean_size": 2.6, "mean_absolute_difference_in_changes_between_members_as_percent_of_their_mean_size": 29.2}, "rev-vdW-DF2 against r²SCAN+rVV10": {"on_each_member's_sign": {"agree": 2, "disagree": 0}, "on_each_pair's_order": {"agree": 1, "disagree": 0}, "mean_difference": -0.055, "mean_absolute_difference_as_percent_of_the_mean_size": 4.1, "mean_absolute_difference_in_changes_between_members_as_percent_of_their_mean_size": 4.2}, "RPBE against r²SCAN+rVV10": {"on_each_member's_sign": {"agree": 2, "disagree": 0}, "on_each_pair's_order": {"agree": 0, "disagree": 1}, "mean_difference": -0.01, "mean_absolute_difference_as_percent_of_the_mean_size": 12.8, "mean_absolute_difference_in_changes_between_members_as_percent_of_their_mean_size": 141.7}}}, {"quantity": "the largest rise on the whole way from the reactants to the products, any desorption included, in eV", "methods_and_checks": [{"for": ["α-cristobalite SiO₂(101) with 4.9 single silanols per nm²"], "about": "Plane-wave PAW DFT on slabs in VASP 6.6.1, with no zero-point terms. A learned potential proposed the structures, r²SCAN+rVV10 converged them, and any other method is a single point on those. This sort of step missed our check against measurements. Against 4 measured apparent activation energies, of silanes with silica's OH and of water with Al–CH₃, with zero-point terms added, r²SCAN+rVV10 was off by 0.27 eV on average (31% of their mean size), and too low in 2. On the same structures the error was 0.26 eV (30%) in HSE06-D3(BJ), 0.28 eV (33%) in rev-vdW-DF2, 0.48 eV (56%) in RPBE. Of 5 differences over 0.3 eV between those cases, r²SCAN+rVV10 had the right sign in 3, and was off by 0.45 eV (55%) on average. One reference was measured in supercritical CO₂, and one is our slope through two measured rates. No barrier of a metal precursor, or on a nitride, was checked. As a rough test of energies, one molecule's ligand exchanges in r²SCAN+rVV10 released this share of a whole cycle's measured heat, which includes the film's condensation: 72% for Al₂O₃. These checks, and any counts of repeated searches, are from calculations in our DFT code, another code. On our DFT code's structures for 81 cases, VASP's barriers and energies differed from that code's by a mean 0.016 eV in r²SCAN+rVV10 (1.4% of their mean size), by 0.009 eV or less in HSE06-D3(BJ) and RPBE (under 1%), and by 0.031 eV in rev-vdW-DF2 (3%). In the 38 quickest of 64 cases that were repeated whole, r²SCAN+rVV10's values differed by a median 0.013 eV (1%). But three of those searches ended with another path or site, and had values up to fourfold, or 1.5 eV, apart. RPBE has no dispersion term, so can put a state that dispersion binds, as it does a large adsorbed molecule, far too high. The methods' agreement is therefore also counted without it."}, {"for": ["β-Si₃N₄(0001) with 6.0 NH₂ and 6.0 NH per nm²"], "about": "Plane-wave PAW DFT on slabs in VASP 6.6.1, with no zero-point terms. A learned potential proposed the structures, r²SCAN+rVV10 converged them, and any other method is a single point on those. This sort of step missed our check against measurements. Against 4 measured apparent activation energies, of silanes with silica's OH and of water with Al–CH₃, with zero-point terms added, r²SCAN+rVV10 was off by 0.27 eV on average (31% of their mean size), and too low in 2. On the same structures the error was 0.26 eV (30%) in HSE06-D3(BJ), 0.28 eV (33%) in rev-vdW-DF2, 0.48 eV (56%) in RPBE. Of 5 differences over 0.3 eV between those cases, r²SCAN+rVV10 had the right sign in 3, and was off by 0.45 eV (55%) on average. One reference was measured in supercritical CO₂, and one is our slope through two measured rates. No barrier of a metal precursor, or on a nitride, was checked. As a rough test of energies, one molecule's ligand exchanges in r²SCAN+rVV10 released this share of a whole cycle's measured heat, which includes the film's condensation: 72% for Al₂O₃. These checks, and any counts of repeated searches, are from calculations in our DFT code, another code. On our DFT code's structures for 81 cases, VASP's barriers and energies differed from that code's by a mean 0.016 eV in r²SCAN+rVV10 (1.4% of their mean size), by 0.009 eV or less in HSE06-D3(BJ) and RPBE (under 1%), and by 0.031 eV in rev-vdW-DF2 (3%). In the 38 quickest of 64 cases that were repeated whole, r²SCAN+rVV10's values differed by a median 0.013 eV (1%). But three of those searches ended with another path or site, and had values up to fourfold, or 1.5 eV, apart. RPBE has no dispersion term, so can put a state that dispersion binds, as it does a large adsorbed molecule, far too high. The methods' agreement is therefore also counted without it. A value “on a cluster” is a hybrid's on the slab, corrected to the named method on a cluster that is cut from it, and so isn't independent of that hybrid's."}], "members": [{"member": "α-cristobalite SiO₂(101) with 4.9 single silanols per nm²", "note": "Its own record lists a doubt.", "r²SCAN+rVV10": 1.88, "HSE06-D3(BJ)": 1.8, "rev-vdW-DF2": 1.77, "RPBE": 1.27}, {"member": "β-Si₃N₄(0001) with 6.0 NH₂ and 6.0 NH per nm²", "note": "Its own record lists a doubt. Its largest rise ends at a product far above its lowest.", "r²SCAN+rVV10": 2.15, "HSE06-D3(BJ)": 2.18, "rev-vdW-DF2": 1.98, "RPBE": 1.59, "ωB97M-V on a cluster": 2.26}], "agreement": {"margin": 0.03, "all methods but RPBE and ωB97M-V on a cluster": {"on_each_member's_sign": {"agree": 2, "disagree": 0}, "on_each_pair's_order": {"agree": 1, "disagree": 0}}, "all methods": {"on_each_member's_sign": {"agree": 2, "disagree": 0}, "on_each_pair's_order": {"agree": 1, "disagree": 0}}, "HSE06-D3(BJ) against r²SCAN+rVV10": {"on_each_member's_sign": {"agree": 2, "disagree": 0}, "on_each_pair's_order": {"agree": 1, "disagree": 0}, "mean_difference": -0.025, "mean_absolute_difference_as_percent_of_the_mean_size": 2.7, "mean_absolute_difference_in_changes_between_members_as_percent_of_their_mean_size": 40.7}, "rev-vdW-DF2 against r²SCAN+rVV10": {"on_each_member's_sign": {"agree": 2, "disagree": 0}, "on_each_pair's_order": {"agree": 1, "disagree": 0}, "mean_difference": -0.14, "mean_absolute_difference_as_percent_of_the_mean_size": 6.9, "mean_absolute_difference_in_changes_between_members_as_percent_of_their_mean_size": 22.2}, "RPBE against r²SCAN+rVV10": {"on_each_member's_sign": {"agree": 2, "disagree": 0}, "on_each_pair's_order": {"agree": 1, "disagree": 0}, "mean_difference": -0.585, "mean_absolute_difference_as_percent_of_the_mean_size": 29.0, "mean_absolute_difference_in_changes_between_members_as_percent_of_their_mean_size": 18.5}}}, {"quantity": "the saddle's energy from the gas, in eV", "methods_and_checks": [{"for": ["α-cristobalite SiO₂(101) with 4.9 single silanols per nm²"], "about": "Plane-wave PAW DFT on slabs in VASP 6.6.1, with no zero-point terms. A learned potential proposed the structures, r²SCAN+rVV10 converged them, and any other method is a single point on those. This sort of step missed our check against measurements. Against 4 measured apparent activation energies, of silanes with silica's OH and of water with Al–CH₃, with zero-point terms added, r²SCAN+rVV10 was off by 0.27 eV on average (31% of their mean size), and too low in 2. On the same structures the error was 0.26 eV (30%) in HSE06-D3(BJ), 0.28 eV (33%) in rev-vdW-DF2, 0.48 eV (56%) in RPBE. Of 5 differences over 0.3 eV between those cases, r²SCAN+rVV10 had the right sign in 3, and was off by 0.45 eV (55%) on average. One reference was measured in supercritical CO₂, and one is our slope through two measured rates. No barrier of a metal precursor, or on a nitride, was checked. As a rough test of energies, one molecule's ligand exchanges in r²SCAN+rVV10 released this share of a whole cycle's measured heat, which includes the film's condensation: 72% for Al₂O₃. These checks, and any counts of repeated searches, are from calculations in our DFT code, another code. On our DFT code's structures for 81 cases, VASP's barriers and energies differed from that code's by a mean 0.016 eV in r²SCAN+rVV10 (1.4% of their mean size), by 0.009 eV or less in HSE06-D3(BJ) and RPBE (under 1%), and by 0.031 eV in rev-vdW-DF2 (3%). In the 38 quickest of 64 cases that were repeated whole, r²SCAN+rVV10's values differed by a median 0.013 eV (1%). But three of those searches ended with another path or site, and had values up to fourfold, or 1.5 eV, apart. RPBE has no dispersion term, so can put a state that dispersion binds, as it does a large adsorbed molecule, far too high. The methods' agreement is therefore also counted without it."}, {"for": ["β-Si₃N₄(0001) with 6.0 NH₂ and 6.0 NH per nm²"], "about": "Plane-wave PAW DFT on slabs in VASP 6.6.1, with no zero-point terms. A learned potential proposed the structures, r²SCAN+rVV10 converged them, and any other method is a single point on those. This sort of step missed our check against measurements. Against 4 measured apparent activation energies, of silanes with silica's OH and of water with Al–CH₃, with zero-point terms added, r²SCAN+rVV10 was off by 0.27 eV on average (31% of their mean size), and too low in 2. On the same structures the error was 0.26 eV (30%) in HSE06-D3(BJ), 0.28 eV (33%) in rev-vdW-DF2, 0.48 eV (56%) in RPBE. Of 5 differences over 0.3 eV between those cases, r²SCAN+rVV10 had the right sign in 3, and was off by 0.45 eV (55%) on average. One reference was measured in supercritical CO₂, and one is our slope through two measured rates. No barrier of a metal precursor, or on a nitride, was checked. As a rough test of energies, one molecule's ligand exchanges in r²SCAN+rVV10 released this share of a whole cycle's measured heat, which includes the film's condensation: 72% for Al₂O₃. These checks, and any counts of repeated searches, are from calculations in our DFT code, another code. On our DFT code's structures for 81 cases, VASP's barriers and energies differed from that code's by a mean 0.016 eV in r²SCAN+rVV10 (1.4% of their mean size), by 0.009 eV or less in HSE06-D3(BJ) and RPBE (under 1%), and by 0.031 eV in rev-vdW-DF2 (3%). In the 38 quickest of 64 cases that were repeated whole, r²SCAN+rVV10's values differed by a median 0.013 eV (1%). But three of those searches ended with another path or site, and had values up to fourfold, or 1.5 eV, apart. RPBE has no dispersion term, so can put a state that dispersion binds, as it does a large adsorbed molecule, far too high. The methods' agreement is therefore also counted without it. A value “on a cluster” is a hybrid's on the slab, corrected to the named method on a cluster that is cut from it, and so isn't independent of that hybrid's."}], "members": [{"member": "α-cristobalite SiO₂(101) with 4.9 single silanols per nm²", "note": "Its own record lists a doubt. Its saddle is very loose, or another motion's.", "r²SCAN+rVV10": -0.4, "HSE06-D3(BJ)": -0.43, "rev-vdW-DF2": -0.31, "RPBE": 0.17}, {"member": "β-Si₃N₄(0001) with 6.0 NH₂ and 6.0 NH per nm²", "note": "Its own record lists a doubt. Its largest rise ends at a product far above its lowest.", "r²SCAN+rVV10": 0.19, "HSE06-D3(BJ)": 0.36, "rev-vdW-DF2": 0.24, "RPBE": 0.99, "ωB97M-V on a cluster": 0.43}], "agreement": {"margin": 0.03, "all methods but RPBE and ωB97M-V on a cluster": {"on_each_member's_sign": {"agree": 2, "disagree": 0}, "on_each_pair's_order": {"agree": 1, "disagree": 0}}, "all methods": {"on_each_member's_sign": {"agree": 1, "disagree": 1}, "on_each_pair's_order": {"agree": 1, "disagree": 0}}, "HSE06-D3(BJ) against r²SCAN+rVV10": {"on_each_member's_sign": {"agree": 2, "disagree": 0}, "on_each_pair's_order": {"agree": 1, "disagree": 0}, "mean_difference": 0.07, "mean_absolute_difference_as_percent_of_the_mean_size": 33.9, "mean_absolute_difference_in_changes_between_members_as_percent_of_their_mean_size": 33.9}, "rev-vdW-DF2 against r²SCAN+rVV10": {"on_each_member's_sign": {"agree": 2, "disagree": 0}, "on_each_pair's_order": {"agree": 1, "disagree": 0}, "mean_difference": 0.07, "mean_absolute_difference_as_percent_of_the_mean_size": 23.7, "mean_absolute_difference_in_changes_between_members_as_percent_of_their_mean_size": 6.8}, "RPBE against r²SCAN+rVV10": {"on_each_member's_sign": {"agree": 1, "disagree": 1}, "on_each_pair's_order": {"agree": 1, "disagree": 0}, "mean_difference": 0.685, "mean_absolute_difference_as_percent_of_the_mean_size": 232.2, "mean_absolute_difference_in_changes_between_members_as_percent_of_their_mean_size": 39.0}}}, {"quantity": "the adsorption energy, in eV", "methods_and_checks": [{"for": ["α-cristobalite SiO₂(101) with 4.9 single silanols per nm²"], "about": "Plane-wave PAW DFT on slabs in VASP 6.6.1, with no zero-point terms. A learned potential proposed the structures, r²SCAN+rVV10 converged them, and any other method is a single point on those. This sort of step missed our check against measurements. Against 4 measured apparent activation energies, of silanes with silica's OH and of water with Al–CH₃, with zero-point terms added, r²SCAN+rVV10 was off by 0.27 eV on average (31% of their mean size), and too low in 2. On the same structures the error was 0.26 eV (30%) in HSE06-D3(BJ), 0.28 eV (33%) in rev-vdW-DF2, 0.48 eV (56%) in RPBE. Of 5 differences over 0.3 eV between those cases, r²SCAN+rVV10 had the right sign in 3, and was off by 0.45 eV (55%) on average. One reference was measured in supercritical CO₂, and one is our slope through two measured rates. No barrier of a metal precursor, or on a nitride, was checked. As a rough test of energies, one molecule's ligand exchanges in r²SCAN+rVV10 released this share of a whole cycle's measured heat, which includes the film's condensation: 72% for Al₂O₃. These checks, and any counts of repeated searches, are from calculations in our DFT code, another code. On our DFT code's structures for 81 cases, VASP's barriers and energies differed from that code's by a mean 0.016 eV in r²SCAN+rVV10 (1.4% of their mean size), by 0.009 eV or less in HSE06-D3(BJ) and RPBE (under 1%), and by 0.031 eV in rev-vdW-DF2 (3%). In the 38 quickest of 64 cases that were repeated whole, r²SCAN+rVV10's values differed by a median 0.013 eV (1%). But three of those searches ended with another path or site, and had values up to fourfold, or 1.5 eV, apart. RPBE has no dispersion term, so can put a state that dispersion binds, as it does a large adsorbed molecule, far too high. The methods' agreement is therefore also counted without it."}, {"for": ["β-Si₃N₄(0001) with 6.0 NH₂ and 6.0 NH per nm²"], "about": "Plane-wave PAW DFT on slabs in VASP 6.6.1, with no zero-point terms. A learned potential proposed the structures, r²SCAN+rVV10 converged them, and any other method is a single point on those. This sort of step missed our check against measurements. Against 4 measured apparent activation energies, of silanes with silica's OH and of water with Al–CH₃, with zero-point terms added, r²SCAN+rVV10 was off by 0.27 eV on average (31% of their mean size), and too low in 2. On the same structures the error was 0.26 eV (30%) in HSE06-D3(BJ), 0.28 eV (33%) in rev-vdW-DF2, 0.48 eV (56%) in RPBE. Of 5 differences over 0.3 eV between those cases, r²SCAN+rVV10 had the right sign in 3, and was off by 0.45 eV (55%) on average. One reference was measured in supercritical CO₂, and one is our slope through two measured rates. No barrier of a metal precursor, or on a nitride, was checked. As a rough test of energies, one molecule's ligand exchanges in r²SCAN+rVV10 released this share of a whole cycle's measured heat, which includes the film's condensation: 72% for Al₂O₃. These checks, and any counts of repeated searches, are from calculations in our DFT code, another code. On our DFT code's structures for 81 cases, VASP's barriers and energies differed from that code's by a mean 0.016 eV in r²SCAN+rVV10 (1.4% of their mean size), by 0.009 eV or less in HSE06-D3(BJ) and RPBE (under 1%), and by 0.031 eV in rev-vdW-DF2 (3%). In the 38 quickest of 64 cases that were repeated whole, r²SCAN+rVV10's values differed by a median 0.013 eV (1%). But three of those searches ended with another path or site, and had values up to fourfold, or 1.5 eV, apart. RPBE has no dispersion term, so can put a state that dispersion binds, as it does a large adsorbed molecule, far too high. The methods' agreement is therefore also counted without it. A value “on a cluster” is a hybrid's on the slab, corrected to the named method on a cluster that is cut from it, and so isn't independent of that hybrid's."}], "members": [{"member": "α-cristobalite SiO₂(101) with 4.9 single silanols per nm²", "note": "Its own record lists a doubt. In its adsorbed state a bond of the surface's own has already changed.", "r²SCAN+rVV10": -1.85, "HSE06-D3(BJ)": -1.87, "rev-vdW-DF2": -1.71, "RPBE": -1.11}, {"member": "β-Si₃N₄(0001) with 6.0 NH₂ and 6.0 NH per nm²", "note": "Its own record lists a doubt. Its largest rise ends at a product far above its lowest.", "r²SCAN+rVV10": -1.03, "HSE06-D3(BJ)": -0.91, "rev-vdW-DF2": -0.92, "RPBE": -0.37, "ωB97M-V on a cluster": -0.99}], "agreement": {"margin": 0.03, "all methods but RPBE and ωB97M-V on a cluster": {"on_each_member's_sign": {"agree": 2, "disagree": 0}, "on_each_pair's_order": {"agree": 1, "disagree": 0}}, "all methods": {"on_each_member's_sign": {"agree": 2, "disagree": 0}, "on_each_pair's_order": {"agree": 1, "disagree": 0}}, "HSE06-D3(BJ) against r²SCAN+rVV10": {"on_each_member's_sign": {"agree": 2, "disagree": 0}, "on_each_pair's_order": {"agree": 1, "disagree": 0}, "mean_difference": 0.05, "mean_absolute_difference_as_percent_of_the_mean_size": 4.9, "mean_absolute_difference_in_changes_between_members_as_percent_of_their_mean_size": 17.1}, "rev-vdW-DF2 against r²SCAN+rVV10": {"on_each_member's_sign": {"agree": 2, "disagree": 0}, "on_each_pair's_order": {"agree": 1, "disagree": 0}, "mean_difference": 0.125, "mean_absolute_difference_as_percent_of_the_mean_size": 8.7, "mean_absolute_difference_in_changes_between_members_as_percent_of_their_mean_size": 3.7}, "RPBE against r²SCAN+rVV10": {"on_each_member's_sign": {"agree": 2, "disagree": 0}, "on_each_pair's_order": {"agree": 1, "disagree": 0}, "mean_difference": 0.7, "mean_absolute_difference_as_percent_of_the_mean_size": 48.6, "mean_absolute_difference_in_changes_between_members_as_percent_of_their_mean_size": 9.8}}}, {"quantity": "the reaction energy, in eV", "methods_and_checks": [{"for": ["α-cristobalite SiO₂(101) with 4.9 single silanols per nm²"], "about": "Plane-wave PAW DFT on slabs in VASP 6.6.1, with no zero-point terms. A learned potential proposed the structures, r²SCAN+rVV10 converged them, and any other method is a single point on those. This sort of step missed our check against measurements. Against 4 measured apparent activation energies, of silanes with silica's OH and of water with Al–CH₃, with zero-point terms added, r²SCAN+rVV10 was off by 0.27 eV on average (31% of their mean size), and too low in 2. On the same structures the error was 0.26 eV (30%) in HSE06-D3(BJ), 0.28 eV (33%) in rev-vdW-DF2, 0.48 eV (56%) in RPBE. Of 5 differences over 0.3 eV between those cases, r²SCAN+rVV10 had the right sign in 3, and was off by 0.45 eV (55%) on average. One reference was measured in supercritical CO₂, and one is our slope through two measured rates. No barrier of a metal precursor, or on a nitride, was checked. As a rough test of energies, one molecule's ligand exchanges in r²SCAN+rVV10 released this share of a whole cycle's measured heat, which includes the film's condensation: 72% for Al₂O₃. These checks, and any counts of repeated searches, are from calculations in our DFT code, another code. On our DFT code's structures for 81 cases, VASP's barriers and energies differed from that code's by a mean 0.016 eV in r²SCAN+rVV10 (1.4% of their mean size), by 0.009 eV or less in HSE06-D3(BJ) and RPBE (under 1%), and by 0.031 eV in rev-vdW-DF2 (3%). In the 38 quickest of 64 cases that were repeated whole, r²SCAN+rVV10's values differed by a median 0.013 eV (1%). But three of those searches ended with another path or site, and had values up to fourfold, or 1.5 eV, apart. RPBE has no dispersion term, so can put a state that dispersion binds, as it does a large adsorbed molecule, far too high. The methods' agreement is therefore also counted without it."}, {"for": ["β-Si₃N₄(0001) with 6.0 NH₂ and 6.0 NH per nm²"], "about": "Plane-wave PAW DFT on slabs in VASP 6.6.1, with no zero-point terms. A learned potential proposed the structures, r²SCAN+rVV10 converged them, and any other method is a single point on those. This sort of step missed our check against measurements. Against 4 measured apparent activation energies, of silanes with silica's OH and of water with Al–CH₃, with zero-point terms added, r²SCAN+rVV10 was off by 0.27 eV on average (31% of their mean size), and too low in 2. On the same structures the error was 0.26 eV (30%) in HSE06-D3(BJ), 0.28 eV (33%) in rev-vdW-DF2, 0.48 eV (56%) in RPBE. Of 5 differences over 0.3 eV between those cases, r²SCAN+rVV10 had the right sign in 3, and was off by 0.45 eV (55%) on average. One reference was measured in supercritical CO₂, and one is our slope through two measured rates. No barrier of a metal precursor, or on a nitride, was checked. As a rough test of energies, one molecule's ligand exchanges in r²SCAN+rVV10 released this share of a whole cycle's measured heat, which includes the film's condensation: 72% for Al₂O₃. These checks, and any counts of repeated searches, are from calculations in our DFT code, another code. On our DFT code's structures for 81 cases, VASP's barriers and energies differed from that code's by a mean 0.016 eV in r²SCAN+rVV10 (1.4% of their mean size), by 0.009 eV or less in HSE06-D3(BJ) and RPBE (under 1%), and by 0.031 eV in rev-vdW-DF2 (3%). In the 38 quickest of 64 cases that were repeated whole, r²SCAN+rVV10's values differed by a median 0.013 eV (1%). But three of those searches ended with another path or site, and had values up to fourfold, or 1.5 eV, apart. RPBE has no dispersion term, so can put a state that dispersion binds, as it does a large adsorbed molecule, far too high. The methods' agreement is therefore also counted without it. A value “on a cluster” is a hybrid's on the slab, corrected to the named method on a cluster that is cut from it, and so isn't independent of that hybrid's."}], "members": [{"member": "α-cristobalite SiO₂(101) with 4.9 single silanols per nm²", "note": "Its own record lists a doubt.", "r²SCAN+rVV10": -0.4, "HSE06-D3(BJ)": -0.54, "rev-vdW-DF2": -0.42, "RPBE": -0.44}, {"member": "β-Si₃N₄(0001) with 6.0 NH₂ and 6.0 NH per nm²", "note": "Its own record lists a doubt. Its largest rise ends at a product far above its lowest.", "r²SCAN+rVV10": 0.47, "HSE06-D3(BJ)": 0.53, "rev-vdW-DF2": 0.44, "RPBE": 0.64}], "agreement": {"margin": 0.03, "all methods but RPBE": {"on_each_member's_sign": {"agree": 2, "disagree": 0}, "on_each_pair's_order": {"agree": 1, "disagree": 0}}, "all methods": {"on_each_member's_sign": {"agree": 2, "disagree": 0}, "on_each_pair's_order": {"agree": 1, "disagree": 0}}, "HSE06-D3(BJ) against r²SCAN+rVV10": {"on_each_member's_sign": {"agree": 2, "disagree": 0}, "on_each_pair's_order": {"agree": 1, "disagree": 0}, "mean_difference": -0.04, "mean_absolute_difference_as_percent_of_the_mean_size": 23.0, "mean_absolute_difference_in_changes_between_members_as_percent_of_their_mean_size": 23.0}, "rev-vdW-DF2 against r²SCAN+rVV10": {"on_each_member's_sign": {"agree": 2, "disagree": 0}, "on_each_pair's_order": {"agree": 1, "disagree": 0}, "mean_difference": -0.025, "mean_absolute_difference_as_percent_of_the_mean_size": 5.7, "mean_absolute_difference_in_changes_between_members_as_percent_of_their_mean_size": 1.1}, "RPBE against r²SCAN+rVV10": {"on_each_member's_sign": {"agree": 2, "disagree": 0}, "on_each_pair's_order": {"agree": 1, "disagree": 0}, "mean_difference": 0.065, "mean_absolute_difference_as_percent_of_the_mean_size": 24.1, "mean_absolute_difference_in_changes_between_members_as_percent_of_their_mean_size": 24.1}}}]}